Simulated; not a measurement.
{"formula": "SrSeO3", "space_group": "P1", "property": "Bader charges", "method": {"name": "r²SCAN, with Bader's analysis of the density", "program": "our DFT code", "known_error": "In our tests on over 100 crystals, our DFT code's and VASP's mean charges of an element differed by 0.01 e in the median, and by about 0.3 e at most, in perchlorates, where our DFT code's match a calculation with all the electrons."}, "notes": ["A Bader charge is not an oxidation state: in a salt it's usually smaller, and in an alloy it also counts how the atoms share the space.", "Our own script averages the atoms' charges, and gives any maximum of the density on a bond between two like atoms of a non-metal or metalloid to those atoms.", "The remaining notes are on the crystal's structure and ground state.", "The gap in r²SCAN is typically 20 to 30% too narrow, by our tests."], "structure": {"cell": {"a": 5.666, "b": 9.453, "c": 12.168, "alpha": 111.78, "beta": 90.5, "gamma": 89.98}, "sites": [["Sr", "1a", 0, 0, 0], ["Sr", "1a", 0.0171, 0.6605, 0.1503], ["Sr", "1a", 0.0355, 0.9779, 0.4983], ["Sr", "1a", 0.4668, 0.9896, 0.7603], ["Sr", "1a", 0.4926, 0.3104, 0.0854], ["Sr", "1a", 0.5264, 0.0254, 0.2701], ["Se", "1a", 0.0111, 0.7523, 0.6544], ["Se", "1a", 0.0334, 0.3017, 0.268], ["Se", "1a", 0.4642, 0.2394, 0.5548], ["Se", "1a", 0.5195, 0.7834, 0.9842], ["Se", "1a", 0.5309, 0.7005, 0.3278], ["Se", "1a", 0.9825, 0.2705, 0.8669], ["O", "1a", 0.0755, 0.4345, 0.2086], ["O", "1a", 0.1028, 0.8334, 0.7978], ["O", "1a", 0.2128, 0.1918, 0.9179], ["O", "1a", 0.2413, 0.172, 0.1886], ["O", "1a", 0.2414, 0.7939, 0.5839], ["O", "1a", 0.2667, 0.1742, 0.4404], ["O", "1a", 0.2817, 0.8294, 0.0745], ["O", "1a", 0.3022, 0.8166, 0.3244], ["O", "1a", 0.3763, 0.1362, 0.6359], ["O", "1a", 0.5442, 0.5837, 0.1825], ["O", "1a", 0.5401, 0.9404, 0.948], ["O", "1a", 0.7098, 0.1492, 0.4838], ["O", "1a", 0.7496, 0.8289, 0.0835], ["O", "1a", 0.7565, 0.1852, 0.9123], ["O", "1a", 0.7666, 0.8153, 0.3323], ["O", "1a", 0.785, 0.2046, 0.1957], ["O", "1a", 0.8158, 0.8837, 0.6425], ["O", "1a", 0.9756, 0.4505, 0.9619]], "relaxed_in": "r²SCAN", "starting_structure": "a calculated one from the Alexandria database"}, "values": {"mean_charges_e": {"Sr": 1.68, "Se": 2.03, "O": -1.24}, "mean_basin_volumes_Å3": {"Sr": 17.4, "Se": 18.9, "O": 17.3}}, "ground_state": {"method": "r²SCAN", "program": "our DFT code", "energy_above_hull_meV_per_atom": 35, "magnetic_order": "none"}, "notes_on_the_results": {"notes": ["The basins leave out 12% of the cell, where the density is under 0.001 electrons per bohr³.", "The remaining notes are on the crystal's structure and ground state.", "The crystal lies 35 meV per atom above another structure of this formula, a measured one (COD 2213989) in space group P2_1/m."]}, "run_times": {"this_property": ["Our DFT code, r²SCAN single point with Bader charges (30 atoms, 72 k-points): 54 s on 16 vCPUs (AMD EPYC)."]}}